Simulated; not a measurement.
{"formula": "SrMg5Ir2", "space_group": "Immm", "property": "optical response and colour of a metal", "method": {"name": "r²SCAN", "program": "dft", "known_error": "In our tests on 21 metals, its reflectance near 633 nm missed the measured one by 4 percentage points in the median, but by 19 to 28 in copper, TiN and AuAl₂, and in an earlier test by 38 in VN."}, "notes": ["The spectrum is that of independent particles, without local fields or spin–orbit coupling. The free electrons' damping isn't calculated, but taken as 0.1 eV. The transitions between bands are smeared by 0.1 eV, and their lifetimes, which would smooth peaks and dips, are left out.", "A reflectance is a flat surface's at normal incidence, and the colour is that of its mirror reflection in daylight. They and ε are means over polarisations. The film is free-standing and has that mean ε, and the sunlight is AM1.5G. The sphere is far smaller than the wavelength, and a value for a range is a mean over photon energy. The dip is the lowest clear local minimum from 390 to 750 nm, and its place is only rough.", "The lowest plasmon is taken as the first energy at which ε₁ rises through zero with an ε₂ under 2, or under 5 if that zero is sharp. The strongest peak of energy loss can lie far higher. Over 8 eV ε₁ often grazes zero, so the plasmon can be many eV wide, and another zero could have counted. Its energy hasn't been tested against measurement."], "values": {"unscreened_plasma_energy_of_free_electrons_eV": 4.28, "least_unscreened_plasma_energy_over_polarisations_eV": 3.98, "polarisation_of_plasmon_and_onset": "along c", "lowest_plasmon_eV": 8.62, "interband_onset_eV": null, "reflectance_percent": {"450 nm": 49, "550 nm": 59, "633 nm": 60, "650 nm": 61}, "permittivity_at_633_nm": {"ε1": -6.4, "ε2": 16}, "dip_in_reflectance": {"wavelength_nm": 430, "reflectance_percent": 47}, "interband_ε2": {"0.5 eV": 52, "0.75 eV": 40, "1 eV": 31, "1.25 eV": 23, "1.5 eV": 20, "2 eV": 16, "3 eV": 10, "5 eV": 2.5}, "plasmonic_quality_−ε1/ε2_at_633_nm": 0.4, "colour_CIELAB": {"L*": 81, "a*": -1, "b*": 8, "C*": 9}, "sunlight_absorbed_by_an_opaque_piece_percent": 38, "daylight_through_a_10_nm_film_percent": 31, "width_of_hyperbolic_range_eV": 0.0, "absorption_of_a_small_sphere_in_water_um2_per_um3": {"400 to 700 nm": 23, "700 to 1350 nm": 5.9}, "mean_interband_ε2_from_800_to_2500_nm": 31}, "structure": {"cell": {"a": 4.304, "b": 8.054, "c": 10.208}, "sites": [["Sr", "2a", 0, 0, 0], ["Mg", "2d", 0.5, 0, 0.5], ["Mg", "8l", 0, 0.181, 0.3267], ["Ir", "4j", 0.5, 0, 0.2499]], "relaxed_in": "r²SCAN", "starting_structure": "a calculated one from the Alexandria database"}, "ground_state": {"method": "r²SCAN", "program": "dft", "energy_above_hull_meV_per_atom": 23, "magnetic_order": "none"}, "notes_on_the_results": {"notes": ["The free electrons' plasma energy is 4.28 eV (4.0 along a, 4.3 along b and 4.5 along c). The plasmon is given for light polarised along c, where the crystal conducts best. With the transitions between bands, the lowest plasmon lies at 8.62 eV, where that polarisation's ε₁ rises through zero and ε₂, with the free electrons' part, is 1.6. By axis, the lowest plasmons are: 7.96 eV (a zero at 1.16 eV is too damped) along a, 7.88 eV along b and none under 8 eV along c.", "For light polarised along c, the ε₂ of the transitions between bands is already over 1 at 0.3 eV, the lowest energy that is looked at, so no onset is given. A clear window, in which it stays under 1 just above the plasmon, is looked for only where the plasmon lies under 5 eV.", "At 633 nm, by axis, ε is −3.4 + 24i along a, −11 + 14i along b and −4.7 + 10i along c. Depending on the polarisation, it reflects 59% along a, 67% along b and 54% along c, a contrast of 13 points.", "Between 0.5 and 5 eV, a small sphere of it in water absorbs with its most prominent peak at 4.75 eV, where its cross-section for each volume is 164 μm² per μm³ and ε is −2.6 + 2.2i. The sphere's plasmon needs ε₁ near −3.5 and a small ε₂.", "From 1.16 eV to 1.71 eV, ε₁ is negative for one polarisation and positive for another, and that is the widest of several such stretches. But to count as hyperbolic it has to be larger in size than ε₂ in both, and no such range is 0.05 eV wide. Within that stretch it comes nearest at 1.32 eV, where ε is 4.8 + 23i along a, −15 + 31i along b and −17 + 15i along c."]}, "run_times": {"this_property": ["r²SCAN single point with independent-particle optics (8 atoms, 360 k-points, 114 bands, k·p interpolation between the k-points): 1.7 min on 4 vCPUs (AMD EPYC)."]}}